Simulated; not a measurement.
{"formula": "Zr3Si0.5As0.5", "space_group": "P4_2/n", "property": "random alloy", "of": {"alloy": "Zr3Si1-xAsx", "x": 0.5}, "method": {"name": "r²SCAN on a special quasirandom cell of 64 atoms, at 0 K and without the entropy of mixing", "program": "The DFT code, and icet 4.0 for the arrangement", "known_error": "We have no test on such alloys, and in our tests on eight alloys of two metals, the mixing energy missed the measured or fitted one by 17 meV per atom on average, and by 48 in Cu–Au."}, "notes": ["Neither end member was found to have moments, and the cell was calculated without spin.", "The distances are means over each shared site's 9 nearest atoms."], "values": {"mixing_energy_meV_per_atom": -5.8, "interaction_parameter_eV_per_shared_site": -0.093, "formation_energy_eV_per_atom": -0.721, "density_g_per_cm3": 6.52, "volume_Å3_per_atom": 20.71, "volume_above_vegards_law_percent": 0.0, "mean_nearest_neighbour_distances_Å": {"Zr–Si": 2.82, "Zr–As": 2.84}}, "structure": {"origin_choice": 2, "cell": {"a": 11.02, "c": 5.457}, "sites": [["Zr", "8g", 0.0342, 0.5694, 0.2405], ["Zr", "8g", 0.1114, 0.2232, 0.0305], ["Zr", "8g", 0.1429, 0.6676, 0.7149], [{"Si": 0.5, "As": 0.5}, "8g", 0.0444, 0.2085, 0.5378]], "relaxed_in": "r²SCAN", "starting_structure": "one between the relaxed Zr3Si and Zr3As, both begun in the structure of Zr3Si, which is a calculated one from the Materials Project"}, "ground_state": {"method": "r²SCAN", "program": "dft", "energy_above_hull_meV_per_atom": 6}, "notes_on_the_results": {"notes": ["Among measured and predicted phases the hull is of Zr3As (P4_2/n), Zr2Si (I4/mcm) and Zr, and lies 12 meV per atom below the end members in this structure, from which the mixing energy is taken.", "The mixing energy takes the end members on the cell's own k-points, and would be −5.8 meV per atom with them on their usual meshes. In our tests on small cells of metals, the k-points left errors of up to 4 meV per atom in the mixing energy.", "The structure is the supercell's average, in Zr3Si's symmetry, and the atoms lie up to 0.04 Å from its sites. A learned potential took the relaxation's first steps, and DFT finished it.", "The formation energy is relative to ω-Zr (lower in r²SCAN than its usual form), black As (not its usual form) and diamond Si."]}, "run_times": {"this_property": ["The learned potential PET-MAD, first guess at the structure, which DFT may not use, 2 runs (32 atoms): 17 to 18 s each on 4 vCPUs (AMD EPYC).", "r²SCAN single point, 15 runs: from 19 s (32 atoms, 72 k-points, light settings) to 4.3 min (32 atoms, 72 k-points, spin-polarised, light settings) on 4 vCPUs, summing to 31 min.", "r²SCAN single point, 7 runs (32 atoms, 72 k-points, spin-polarised, light settings): 19 to 88 s each on 16 vCPUs, summing to 5.1 min.", "r²SCAN single point, 3 runs (32 atoms, 72 k-points, spin-polarised, light settings): 4 s each on one H100 GPU, summing to 12 s.", "r²SCAN relaxation (32 atoms, 72 k-points, 6 steps): 19 s on 16 vCPUs (AMD EPYC).", "r²SCAN single point with band energies (32 atoms, 72 k-points, bands at 71 k-points): 84 s on 4 vCPUs (AMD EPYC 9R45).", "r²SCAN single point (32 atoms, 12 k-points, spin-polarised): 48 s on 4 vCPUs (AMD EPYC).", "r²SCAN single point, 19 runs: from 12 s (32 atoms, 72 k-points, light settings) to 2.6 min (64 atoms, 72 k-points) on 16 vCPUs, summing to 12 min.", "r²SCAN relaxation, 2 runs: 22 s (32 atoms, 72 k-points, 6 steps) and 3.4 min (64 atoms, 36 k-points, 4 steps) on 16 vCPUs (AMD EPYC).", "r²SCAN single point with band energies (32 atoms, 72 k-points, bands at 71 k-points): 38 s on 16 vCPUs (AMD EPYC).", "The learned potential PET-MAD, relaxations of the shaken end members, with the choice of their supercell (64 atoms): 46 s on 4 vCPUs (AMD EPYC).", "icet and the learned potential PET-MAD, search for a special quasirandom structure, and its relaxation to start DFT from (64 atoms): 53 s on 4 vCPUs (AMD EPYC).", "Together these used 8.1 vCPU-hours and 12 s of an H100.", "Its runs, timed or not, include those on its pure end members."]}}